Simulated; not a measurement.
{"material": "amorphous Ho₀.₈Mg₀.₂O₁.₄ on InGaP₂", "family": "amorphous insulators on silicon, germanium and other cubic channels", "design": {"channel": "InGaP2", "host": "Ho", "guest": "Mg", "share": 0.2, "nitrogen": 0}, "what": "one periodic stack of amorphous Ho₀.₈Mg₀.₂O₁.₄ and InGaP₂(001), with two interfaces", "formula": "Ga24Ho44In24Mg11O89P40", "method": "A stack is periodic, with two abrupt interfaces on InGaP₂(001), and has no native oxide, interlayer, hydrogen or fixed charge. Both of the channel's faces end in Ga and In. The insulator has just enough extra anions to take the electrons of the faces' cut bonds. The channel is an unstrained, ordered cell of eight atoms, and not a random alloy. The insulator was melted and quenched between the faces by the learned potential PET-MAD, with every mass set to 25 u, under restraints that keep the channel whole, its back bonds free of anions, the anions apart and the film unpolarised. Then r²SCAN relaxed it for up to about eight steps at one k-point, with the channel's inner planes held, and lined up the two sides by the potentials at their atoms. The insulator's edges are medians over 6 cells of the glass alone, which PET-MAD quenched and r²SCAN relaxed. They are from PBE0 with 1/ε∞ of exact exchange, in one snapshot of PET-MAD's zero-point and 300 K vibrations. The channel's edges are HSE06's at r²SCAN's lattice, with the valence edge raised as spin–orbit coupling raises r²SCAN's. The code is our DFT code, but for the channel's lattice and spin–orbit shift and the glass's ε∞, which are VASP's.", "check_against_measurements": {"summary": "This method failed its check, against internal photoemission from one group on 12 channels and photoemission from seven groups on silicon. Between channels, a change in the insulator's conduction edge over the channel's valence edge was 0.68 eV off (root mean square), where 0.5 was allowed and predicting no change gives 0.70. A change of insulator was 0.69 eV off for electrons, against 0.64, and 0.87 for holes, against 0.92. Without silica, both were about twice as far off as predicting no change. Against internal photoemission, the conduction edges of insulators other than silica lay 0.5 eV too low on silicon, on average, and 0.5 eV too high on germanium. Barriers for holes were 0.7 eV too high on average, and Al₂O₃'s and HfO₂'s on silicon 0.9 to 2.3 eV too high. Nine of the alloy channels weren't compared, SiGe among them. The channel's gap, which the barrier for electrons subtracts, is unchecked, as are the density, the permittivity and the bonds.", "properties": {}}, "known_limit": "Where our DFT code holds a lanthanide's 4f shell in the core, it uses pslibrary's PAW files with an added f projector. That projector was set by agreement with VASP, so a repeat in VASP isn't wholly independent.", "caveats": ["The potential feels no long-range field, and it sets where the ions near the interface end up, and so the interface's dipole. Melting eight pairs again in r²SCAN moved their mean barriers by up to 0.7 eV, and the standard errors leave that out.", "A stack has a gap if r²SCAN gives it over 0.3 eV at its one k-point. The others are averaged in, and the mean is unsound if they are the majority.", "The learned potential treated Ho as Y. DFT has Ho with its 4f shell in the core, so the edges leave out any 4f levels.", "By our own rule, a cell is partly crystallised if its cations' strongest Bragg peak is over half a perfect crystal's. Glassy ones have 0.15 to 0.4 of it, and some lie between.", "The hybrid's gaps of these glasses can miss those of real films by about 2 eV either way. Silica's is 9.9 eV against a measured 8.9 (Afanas'ev and Stesmans, 2000)."], "this_stack": {"electron_barrier_ev": 0.846, "hole_barrier_ev": 2.951, "r2scan_gap_at_one_k_point_ev": 1.974}, "mean_of_all_stacks": {"electron_barrier_ev": 1.529, "hole_barrier_ev": 2.268, "percent_with_a_gap": 100.0}, "partly_crystallised": false, "strongest_bragg_peak_of_the_cations": 0.365, "mean_atom_of_the_channel_faces": {"bonds_to_insulator_anions": 2.375, "bonds_to_insulator_cations": 0.125, "bonds_along_the_face": 0.0, "share_with_under_four_bonds": 0.0}, "largest_force_left_ev_angstrom": 0.032, "quench_ps": 14.1, "structure_from_learned_potential": {"lattice_angstrom": [[11.355, 0.0, 0.0], [0.0, 11.355, 0.0], [0.0, 0.0, 32.31]], "sites_fractional": [["Ga", 0.0235, 0.0362, 0.4387], ["In", 0.2856, 0.2825, 0.4501], ["Ga", 0.9978, 0.4936, 0.4355], ["In", 0.2866, 0.7919, 0.4357], ["Ga", 0.5174, 0.0042, 0.4454], ["In", 0.7588, 0.3052, 0.4557], ["Ga", 0.4984, 0.5106, 0.4302], ["In", 0.726, 0.7218, 0.4373], ["P", 0.1236, 0.3686, 0.3967], ["P", 0.3979, 0.1356, 0.4006], ["P", 0.1108, 0.8805, 0.3981], ["P", 0.3836, 0.6407, 0.3907], ["P", 0.6203, 0.3723, 0.3966], ["P", 0.8806, 0.1461, 0.4019], ["P", 0.6198, 0.8784, 0.397], ["P", 0.8834, 0.6235, 0.3936], ["Ga", 0.0024, 0.2532, 0.353], ["In", 0.2588, 0.0119, 0.3541], ["Ga", 0.999, 0.7497, 0.3512], ["In", 0.2466, 0.5002, 0.3518], ["Ga", 0.5035, 0.2484, 0.3522], ["In", 0.7581, 0.0084, 0.3545], ["Ga", 0.5063, 0.7593, 0.3498], ["In", 0.7495, 0.4977, 0.3504], ["P", 0.1144, 0.125, 0.3075], ["P", 0.3856, 0.375, 0.3075], ["P", 0.1144, 0.625, 0.3075], ["P", 0.3856, 0.875, 0.3075], ["P", 0.6144, 0.125, 0.3075], ["P", 0.8856, 0.375, 0.3075], ["P", 0.6144, 0.625, 0.3075], ["P", 0.8856, 0.875, 0.3075], ["Ga", 0.0, 0.0, 0.2636], ["In", 0.25, 0.25, 0.2636], ["Ga", 0.0, 0.5, 0.2636], ["In", 0.25, 0.75, 0.2636], ["Ga", 0.5, 0.0, 0.2636], ["In", 0.75, 0.25, 0.2636], ["Ga", 0.5, 0.5, 0.2636], ["In", 0.75, 0.75, 0.2636], ["P", 0.1144, 0.375, 0.2196], ["P", 0.3856, 0.125, 0.2196], ["P", 0.1144, 0.875, 0.2196], ["P", 0.3856, 0.625, 0.2196], ["P", 0.6144, 0.375, 0.2196], ["P", 0.8856, 0.125, 0.2196], ["P", 0.6144, 0.875, 0.2196], ["P", 0.8856, 0.625, 0.2196], ["Ga", 0.0, 0.25, 0.1757], ["In", 0.25, 0.0, 0.1757], ["Ga", 0.0, 0.75, 0.1757], ["In", 0.25, 0.5, 0.1757], ["Ga", 0.5, 0.25, 0.1757], ["In", 0.75, 0.0, 0.1757], ["Ga", 0.5, 0.75, 0.1757], ["In", 0.75, 0.5, 0.1757], ["P", 0.1144, 0.125, 0.1318], ["P", 0.3856, 0.375, 0.1318], ["P", 0.1144, 0.625, 0.1318], ["P", 0.3856, 0.875, 0.1318], ["P", 0.6144, 0.125, 0.1318], ["P", 0.8856, 0.375, 0.1318], ["P", 0.6144, 0.625, 0.1318], ["P", 0.8856, 0.875, 0.1318], ["Ga", 0.0013, 0.9965, 0.0883], ["In", 0.2544, 0.2502, 0.0869], ["Ga", 0.0052, 0.496, 0.088], ["In", 0.2623, 0.7396, 0.0867], ["Ga", 0.5092, 0.99, 0.0883], ["In", 0.7536, 0.2458, 0.086], ["Ga", 0.5053, 0.4968, 0.0858], ["In", 0.757, 0.7436, 0.086], ["P", 0.1197, 0.3749, 0.0409], ["P", 0.3963, 0.1173, 0.0462], ["P", 0.1204, 0.8701, 0.0465], ["P", 0.3915, 0.6127, 0.0397], ["P", 0.6296, 0.3755, 0.038], ["P", 0.886, 0.113, 0.0421], ["P", 0.63, 0.8773, 0.0415], ["P", 0.8924, 0.6108, 0.0426], ["Ga", 0.0079, 0.2344, 0.0013], ["In", 0.2403, 0.0117, 0.006], ["Ga", 0.0178, 0.7341, 0.0021], ["In", 0.2296, 0.5048, 0.9887], ["Ga", 0.5204, 0.2257, 0.0016], ["In", 0.7605, 0.0011, 0.9884], ["Ga", 0.5285, 0.7369, 0.0003], ["In", 0.7987, 0.4673, 0.9878], ["O", 0.425, 0.1298, 0.7122], ["Ho", 0.1848, 0.4721, 0.6853], ["Ho", 0.2993, 0.4851, 0.8821], ["Ho", 0.0025, 0.9814, 0.5702], ["O", 0.9537, 0.0285, 0.8035], ["O", 0.277, 0.8895, 0.691], ["O", 0.896, 0.5744, 0.946], ["Ho", 0.3776, 0.5123, 0.7675], ["Ho", 0.8118, 0.4149, 0.5468], ["O", 0.3225, 0.6045, 0.7102], ["O", 0.7057, 0.0801, 0.6678], ["O", 0.8631, 0.5308, 0.8584], ["O", 0.3855, 0.4421, 0.463], ["O", 0.5958, 0.5806, 0.7089], ["Ho", 0.5211, 0.4683, 0.9525], ["Ho", 0.9311, 0.7134, 0.732], ["Ho", 0.267, 0.04, 0.5093], ["O", 0.4698, 0.9174, 0.8637], ["O", 0.6824, 0.9036, 0.9379], ["Ho", 0.3172, 0.9035, 0.6187], ["Mg", 0.4095, 0.9645, 0.7147], ["O", 0.5984, 0.6088, 0.4601], ["Ho", 0.8357, 0.7085, 0.8343], ["O", 0.0794, 0.6012, 0.4669], ["O", 0.1248, 0.1211, 0.5504], ["O", 0.214, 0.6051, 0.7826], ["O", 0.9671, 0.9802, 0.491], ["O", 0.1201, 0.5258, 0.857], ["Ho", 0.6083, 0.1987, 0.7146], ["Ho", 0.6019, 0.0164, 0.8179], ["O", 0.8836, 0.8381, 0.8836], ["Ho", 0.6387, 0.7368, 0.7537], ["Mg", 0.5842, 0.5537, 0.5167], ["Ho", 0.76, 0.1459, 0.6065], ["O", 0.6763, 0.6657, 0.881], ["Ho", 0.3018, 0.0234, 0.8468], ["Ho", 0.2584, 0.2034, 0.9311], ["O", 0.675, 0.0987, 0.8724], ["O", 0.4372, 0.3439, 0.5743], ["O", 0.3984, 0.9102, 0.4689], ["O", 0.9935, 0.3463, 0.7882], ["O", 0.7909, 0.6173, 0.7688], ["O", 0.5267, 0.6157, 0.7941], ["O", 0.1652, 0.8441, 0.8898], ["Ho", 0.9417, 0.3033, 0.721], ["O", 0.6941, 0.0882, 0.7633], ["O", 0.3519, 0.5638, 0.9436], ["Ho", 0.9949, 0.4553, 0.9065], ["O", 0.9871, 0.3387, 0.564], ["O", 0.1801, 0.3892, 0.9286], ["O", 0.266, 0.3749, 0.6341], ["Ho", 0.5322, 0.2462, 0.5286], ["Mg", 0.8629, 0.3878, 0.8268], ["Ho", 0.3577, 0.5164, 0.5909], ["Ho", 0.6618, 0.4628, 0.7632], ["O", 0.6994, 0.405, 0.931], ["O", 0.9115, 0.3203, 0.9649], ["Ho", 0.0949, 0.2595, 0.61], ["O", 0.8705, 0.0634, 0.9309], ["O", 0.5281, 0.8445, 0.7147], ["Ho", 0.4047, 0.2312, 0.6275], ["O", 0.7177, 0.5878, 0.5559], ["Mg", 0.7751, 0.9682, 0.8923], ["O", 0.5708, 0.1238, 0.5819], ["Ho", 0.2901, 0.7548, 0.9329], ["O", 0.1155, 0.8871, 0.6182], ["O", 0.6493, 0.387, 0.5067], ["O", 0.2242, 0.3819, 0.7426], ["O", 0.7505, 0.3524, 0.7155], ["O", 0.9899, 0.7782, 0.5556], ["O", 0.5007, 0.4484, 0.8835], ["Ho", 0.0309, 0.2515, 0.5055], ["O", 0.0422, 0.8872, 0.7263], ["O", 0.4428, 0.1196, 0.8056], ["O", 0.4566, 0.8156, 0.9564], ["O", 0.9782, 0.1228, 0.7147], ["O", 0.9068, 0.4083, 0.4737], ["O", 0.3205, 0.3777, 0.8217], ["Ho", 0.0228, 0.774, 0.4881], ["O", 0.0724, 0.6436, 0.689], ["O", 0.5006, 0.3451, 0.7639], ["O", 0.9955, 0.7423, 0.7947], ["O", 0.4003, 0.1629, 0.8863], ["Ho", 0.3282, 0.2231, 0.7619], ["O", 0.5387, 0.3125, 0.6646], ["O", 0.3112, 0.0051, 0.9463], ["O", 0.1452, 0.1245, 0.4612], ["Ho", 0.0974, 0.0128, 0.6717], ["O", 0.3785, 0.1804, 0.4977], ["Mg", 0.1007, 0.9629, 0.7795], ["O", 0.4161, 0.3046, 0.9665], ["Ho", 0.2392, 0.545, 0.5013], ["O", 0.8194, 0.2128, 0.5103], ["Ho", 0.036, 0.1773, 0.8314], ["Ho", 0.1057, 0.6931, 0.6069], ["Ho", 0.5054, 0.9974, 0.9275], ["Ho", 0.1594, 0.7197, 0.8354], ["O", 0.611, 0.0497, 0.4912], ["Ho", 0.2041, 0.7528, 0.7327], ["Ho", 0.4515, 0.6902, 0.6729], ["O", 0.7465, 0.3394, 0.605], ["Mg", 0.1416, 0.4487, 0.7988], ["Ho", 0.7793, 0.2282, 0.9178], ["O", 0.9718, 0.1036, 0.6232], ["O", 0.3351, 0.6751, 0.8692], ["Mg", 0.7921, 0.0431, 0.5031], ["O", 0.3735, 0.9379, 0.5553], ["O", 0.5225, 0.5753, 0.6245], ["O", 0.1179, 0.1331, 0.9761], ["O", 0.2351, 0.8625, 0.7935], ["Ho", 0.6518, 0.4506, 0.6515], ["O", 0.1779, 0.3638, 0.4959], ["O", 0.0352, 0.3601, 0.6685], ["Ho", 0.8581, 0.0058, 0.746], ["O", 0.1801, 0.5622, 0.5665], ["Mg", 0.6881, 0.4912, 0.8761], ["O", 0.9187, 0.2897, 0.8731], ["O", 0.8044, 0.9884, 0.5622], ["O", 0.1465, 0.6705, 0.9733], ["O", 0.6682, 0.8307, 0.8129], ["O", 0.8301, 0.7691, 0.4862], ["O", 0.1923, 0.1132, 0.7936], ["Ho", 0.0282, 0.9495, 0.9202], ["Ho", 0.4985, 0.2936, 0.841], ["O", 0.1423, 0.1036, 0.8817], ["O", 0.5863, 0.8077, 0.5424], ["Mg", 0.5529, 0.9754, 0.549], ["Mg", 0.5841, 0.7112, 0.5933], ["O", 0.6327, 0.6301, 0.9743], ["O", 0.2479, 0.1027, 0.6364], ["O", 0.5013, 0.8428, 0.6313], ["O", 0.2931, 0.6991, 0.6252], ["Mg", 0.4117, 0.7863, 0.5215], ["Ho", 0.7841, 0.775, 0.5524], ["Ho", 0.779, 0.7276, 0.9376], ["O", 0.7855, 0.8357, 0.7185], ["Ho", 0.5185, 0.7277, 0.8519], ["O", 0.6875, 0.3792, 0.8259], ["O", 0.9334, 0.8369, 0.9687], ["O", 0.7364, 0.7704, 0.6195], ["Ho", 0.6697, 0.8906, 0.6632], ["O", 0.2319, 0.7666, 0.4979], ["O", 0.4222, 0.6099, 0.5346], ["O", 0.622, 0.1343, 0.9673]]}, "structure_after_r2scan": {"lattice_angstrom": [[11.355, 0.0, 0.0], [0.0, 11.355, 0.0], [0.0, 0.0, 32.31]], "sites_fractional": [["Ga", 0.0136, 0.0336, 0.4407], ["In", 0.2733, 0.2824, 0.452], ["Ga", 0.989, 0.4924, 0.4373], ["In", 0.2746, 0.7914, 0.4375], ["Ga", 0.505, 0.0038, 0.4467], ["In", 0.751, 0.3009, 0.4567], ["Ga", 0.4887, 0.509, 0.4317], ["In", 0.7177, 0.7172, 0.439], ["P", 0.1173, 0.369, 0.3976], ["P", 0.3913, 0.1374, 0.4016], ["P", 0.1047, 0.8819, 0.3984], ["P", 0.3771, 0.6416, 0.392], ["P", 0.613, 0.3714, 0.3978], ["P", 0.8747, 0.1456, 0.4024], ["P", 0.6133, 0.8772, 0.3989], ["P", 0.8774, 0.6235, 0.3945], ["Ga", 0.9998, 0.2511, 0.3534], ["In", 0.2558, 0.0098, 0.3548], ["Ga", 0.9964, 0.7481, 0.3518], ["In", 0.2439, 0.498, 0.3523], ["Ga", 0.5005, 0.2465, 0.3525], ["In", 0.754, 0.0051, 0.3552], ["Ga", 0.5033, 0.7572, 0.3507], ["In", 0.7463, 0.4949, 0.3512], ["P", 0.1144, 0.125, 0.3075], ["P", 0.3856, 0.375, 0.3075], ["P", 0.1144, 0.625, 0.3075], ["P", 0.3856, 0.875, 0.3075], ["P", 0.6144, 0.125, 0.3075], ["P", 0.8856, 0.375, 0.3075], ["P", 0.6144, 0.625, 0.3075], ["P", 0.8856, 0.875, 0.3075], ["Ga", 0.0, 0.0, 0.2636], ["In", 0.25, 0.25, 0.2636], ["Ga", 0.0, 0.5, 0.2636], ["In", 0.25, 0.75, 0.2636], ["Ga", 0.5, 0.0, 0.2636], ["In", 0.75, 0.25, 0.2636], ["Ga", 0.5, 0.5, 0.2636], ["In", 0.75, 0.75, 0.2636], ["P", 0.1144, 0.375, 0.2196], ["P", 0.3856, 0.125, 0.2196], ["P", 0.1144, 0.875, 0.2196], ["P", 0.3856, 0.625, 0.2196], ["P", 0.6144, 0.375, 0.2196], ["P", 0.8856, 0.125, 0.2196], ["P", 0.6144, 0.875, 0.2196], ["P", 0.8856, 0.625, 0.2196], ["Ga", 0.0, 0.25, 0.1757], ["In", 0.25, 0.0, 0.1757], ["Ga", 0.0, 0.75, 0.1757], ["In", 0.25, 0.5, 0.1757], ["Ga", 0.5, 0.25, 0.1757], ["In", 0.75, 0.0, 0.1757], ["Ga", 0.5, 0.75, 0.1757], ["In", 0.75, 0.5, 0.1757], ["P", 0.1144, 0.125, 0.1318], ["P", 0.3856, 0.375, 0.1318], ["P", 0.1144, 0.625, 0.1318], ["P", 0.3856, 0.875, 0.1318], ["P", 0.6144, 0.125, 0.1318], ["P", 0.8856, 0.375, 0.1318], ["P", 0.6144, 0.625, 0.1318], ["P", 0.8856, 0.875, 0.1318], ["Ga", 0.9999, 0.9971, 0.0877], ["In", 0.2517, 0.252, 0.0866], ["Ga", 0.0022, 0.4979, 0.0877], ["In", 0.2585, 0.7424, 0.0864], ["Ga", 0.5069, 0.9914, 0.0881], ["In", 0.7515, 0.2466, 0.0858], ["Ga", 0.5028, 0.4972, 0.0854], ["In", 0.7543, 0.7451, 0.0859], ["P", 0.1125, 0.3742, 0.0404], ["P", 0.3909, 0.1165, 0.0459], ["P", 0.1147, 0.8691, 0.0446], ["P", 0.384, 0.6108, 0.0394], ["P", 0.623, 0.3729, 0.0375], ["P", 0.8799, 0.1106, 0.0415], ["P", 0.6227, 0.8743, 0.0407], ["P", 0.8858, 0.6096, 0.042], ["Ga", 0.9987, 0.2345, 0.0005], ["In", 0.2341, 0.0136, 0.0044], ["Ga", 0.008, 0.7329, 0.0008], ["In", 0.2199, 0.5056, 0.9884], ["Ga", 0.5119, 0.2245, 0.0001], ["In", 0.7527, 0.9957, 0.9878], ["Ga", 0.5174, 0.734, 0.9993], ["In", 0.7859, 0.4654, 0.9872], ["O", 0.4084, 0.1214, 0.7145], ["Ho", 0.164, 0.4658, 0.6862], ["Ho", 0.2835, 0.4839, 0.8813], ["Ho", 0.9857, 0.9792, 0.5709], ["O", 0.9393, 0.0241, 0.8045], ["O", 0.2542, 0.8873, 0.692], ["O", 0.8822, 0.571, 0.9449], ["Ho", 0.3601, 0.5092, 0.7663], ["Ho", 0.7952, 0.4077, 0.5489], ["O", 0.3016, 0.6, 0.7096], ["O", 0.6814, 0.075, 0.6678], ["O", 0.8479, 0.5271, 0.858], ["O", 0.3772, 0.4417, 0.4659], ["O", 0.5733, 0.5743, 0.71], ["Ho", 0.5076, 0.4665, 0.9508], ["Ho", 0.9105, 0.709, 0.7323], ["Ho", 0.2504, 0.038, 0.5106], ["O", 0.4541, 0.9165, 0.8643], ["O", 0.6699, 0.897, 0.9374], ["Ho", 0.2988, 0.9016, 0.6206], ["Mg", 0.3857, 0.9563, 0.7191], ["O", 0.5897, 0.6049, 0.4621], ["Ho", 0.8178, 0.7015, 0.8336], ["O", 0.0698, 0.601, 0.4685], ["O", 0.1085, 0.119, 0.5525], ["O", 0.1982, 0.6009, 0.7824], ["O", 0.9575, 0.9721, 0.4927], ["O", 0.1044, 0.5241, 0.8566], ["Ho", 0.5898, 0.1908, 0.7152], ["Ho", 0.5841, 0.014, 0.8186], ["O", 0.8694, 0.8325, 0.8823], ["Ho", 0.6189, 0.7307, 0.7542], ["Mg", 0.5709, 0.5477, 0.5181], ["Ho", 0.7397, 0.14, 0.6077], ["O", 0.6611, 0.6624, 0.88], ["Ho", 0.2881, 0.0296, 0.8495], ["Ho", 0.2463, 0.207, 0.9316], ["O", 0.659, 0.0928, 0.8724], ["O", 0.4193, 0.3423, 0.5763], ["O", 0.3841, 0.9124, 0.4707], ["O", 0.9767, 0.3392, 0.7879], ["O", 0.7706, 0.6124, 0.7687], ["O", 0.5074, 0.6125, 0.7944], ["O", 0.1529, 0.8419, 0.889], ["Ho", 0.9204, 0.2943, 0.7223], ["O", 0.6779, 0.0825, 0.7637], ["O", 0.3398, 0.5627, 0.942], ["Ho", 0.9794, 0.451, 0.9059], ["O", 0.9706, 0.3344, 0.5667], ["O", 0.1661, 0.3895, 0.9275], ["O", 0.246, 0.3722, 0.6349], ["Ho", 0.5147, 0.245, 0.5306], ["Mg", 0.846, 0.3831, 0.8268], ["Ho", 0.3395, 0.5145, 0.5921], ["Ho", 0.6424, 0.4576, 0.7628], ["O", 0.6844, 0.4006, 0.9299], ["O", 0.899, 0.3169, 0.9637], ["Ho", 0.076, 0.2513, 0.6122], ["O", 0.8573, 0.0581, 0.9299], ["O", 0.5068, 0.837, 0.7155], ["Ho", 0.3821, 0.2311, 0.6286], ["O", 0.7045, 0.5833, 0.5579], ["Mg", 0.7605, 0.9637, 0.8918], ["O", 0.5557, 0.1224, 0.5822], ["Ho", 0.2775, 0.7502, 0.9311], ["O", 0.0985, 0.8845, 0.6188], ["O", 0.637, 0.3799, 0.5089], ["O", 0.2117, 0.3776, 0.7423], ["O", 0.7298, 0.3458, 0.7158], ["O", 0.9735, 0.7752, 0.5581], ["O", 0.4847, 0.448, 0.8827], ["Ho", 0.0196, 0.2531, 0.5078], ["O", 0.0199, 0.8806, 0.7266], ["O", 0.4275, 0.117, 0.8061], ["O", 0.4409, 0.8148, 0.9564], ["O", 0.956, 0.1147, 0.7159], ["O", 0.8982, 0.4046, 0.4751], ["O", 0.3044, 0.3783, 0.8208], ["Ho", 0.009, 0.7704, 0.4915], ["O", 0.0515, 0.6363, 0.6898], ["O", 0.4826, 0.3408, 0.7646], ["O", 0.9768, 0.7326, 0.7942], ["O", 0.3771, 0.1744, 0.8832], ["Ho", 0.3132, 0.2195, 0.7626], ["O", 0.5157, 0.3066, 0.6663], ["O", 0.3082, 0.0152, 0.945], ["O", 0.131, 0.1256, 0.464], ["Ho", 0.0776, 0.0069, 0.6721], ["O", 0.3621, 0.1777, 0.5005], ["Mg", 0.0873, 0.9621, 0.7788], ["O", 0.4057, 0.3045, 0.9656], ["Ho", 0.2276, 0.5451, 0.5024], ["O", 0.8125, 0.2092, 0.5114], ["Ho", 0.0204, 0.1725, 0.8325], ["Ho", 0.09, 0.6911, 0.6082], ["Ho", 0.4967, 0.9908, 0.9279], ["Ho", 0.1437, 0.7167, 0.8344], ["O", 0.597, 0.0501, 0.493], ["Ho", 0.1813, 0.7457, 0.7322], ["Ho", 0.4321, 0.6854, 0.6735], ["O", 0.7252, 0.3334, 0.6062], ["Mg", 0.126, 0.445, 0.7989], ["Ho", 0.7659, 0.2243, 0.9188], ["O", 0.9543, 0.0975, 0.6243], ["O", 0.3189, 0.6724, 0.8681], ["Mg", 0.7776, 0.0412, 0.5048], ["O", 0.3553, 0.9371, 0.5573], ["O", 0.5029, 0.57, 0.626], ["O", 0.1114, 0.1355, 0.9761], ["O", 0.2159, 0.8536, 0.7905], ["Ho", 0.6286, 0.4427, 0.6525], ["O", 0.165, 0.366, 0.4978], ["O", 0.0178, 0.3494, 0.6711], ["Ho", 0.841, 0.9972, 0.748], ["O", 0.1659, 0.5643, 0.567], ["Mg", 0.672, 0.487, 0.8754], ["O", 0.9026, 0.2858, 0.873], ["O", 0.7891, 0.9852, 0.5637], ["O", 0.1359, 0.6702, 0.9712], ["O", 0.6472, 0.8262, 0.8127], ["O", 0.8185, 0.7604, 0.4894], ["O", 0.1778, 0.1109, 0.7949], ["Ho", 0.0103, 0.9402, 0.9183], ["Ho", 0.4792, 0.2957, 0.8397], ["O", 0.1256, 0.1012, 0.8823], ["O", 0.5719, 0.8073, 0.544], ["Mg", 0.5348, 0.9746, 0.5494], ["Mg", 0.5643, 0.7075, 0.5942], ["O", 0.6201, 0.6276, 0.9723], ["O", 0.2263, 0.1017, 0.6388], ["O", 0.4806, 0.8383, 0.6327], ["O", 0.275, 0.6988, 0.6263], ["Mg", 0.3956, 0.7853, 0.5234], ["Ho", 0.767, 0.7708, 0.5545], ["Ho", 0.7651, 0.7222, 0.9364], ["O", 0.7647, 0.831, 0.7198], ["Ho", 0.503, 0.7246, 0.8515], ["O", 0.6703, 0.377, 0.8249], ["O", 0.9185, 0.8322, 0.9673], ["O", 0.7152, 0.7681, 0.6215], ["Ho", 0.6468, 0.8859, 0.6653], ["O", 0.2202, 0.7636, 0.4995], ["O", 0.41, 0.6082, 0.5376], ["O", 0.6125, 0.1317, 0.9657]]}, "definitions": "The barrier for holes is the channel's valence edge less the insulator's, and that for electrons is the insulator's conduction edge less the channel's. By our own rule, the glass's valence edge passes over one filled level for every 20 anions, which in oxides usually puts it 0.2 to 0.7 eV under the highest, and with nitrogen can put it further. Its conduction edge passes over up to as many empty levels that are spread over fewer than ten atoms.", "run_times": ["r²SCAN and HSE06 on the channel's crystal in our DFT code (8 atoms): 85 s on 16 vCPUs (Intel Xeon).", "melt, quench and vibrations of the glass with PET-MAD, 6 runs (96 atoms): 2,097 to 2,269 s each on 4 vCPUs (AMD EPYC).", "r²SCAN relaxation of the glass in our DFT code, 6 runs (96 atoms): 159 to 486 s each on 16 vCPUs (AMD EPYC, Intel Xeon).", "levels of the glass in our DFT code, once with HSE06 and twice with dielectric-dependent PBE0, 6 runs (96 atoms): 196 to 434 s each on 16 vCPUs (AMD EPYC, Intel Xeon).", "melt and quench of the insulator on the channel with PET-MAD, 10 runs (232 atoms): 921 to 1,256 s each on 16 vCPUs (AMD EPYC).", "r²SCAN relaxation of the stack in our DFT code, 10 runs (232 atoms): 219 to 548 s each on 16 vCPUs (AMD EPYC, Intel Xeon)."]}